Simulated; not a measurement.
{"formula": "Cu3Zn13", "space_group": "Amm2", "property": "relaxed structure and formation energy", "method": {"name": "r²SCAN", "program": "dft", "known_error": "On alloys and other crystals with few anions or none in our tests, it missed measured formation enthalpies by 0.05 eV per atom and volumes by 1.5% on average. Its competing phases and elements may have used any of our builds. Put on one zero, their energies agreed within 0.13 meV per atom in nine of ten, but about one magnetic run in fifty ended in another state."}, "notes": ["A learned potential took the relaxation's first steps, and DFT finished it. No distortion of lower symmetry was looked for, except any that an order of spins or orbitals brings, so the crystal may be unstable against one.", "The hull is built from a list of measured and predicted phases of these elements, in the same method. Most of those were relaxed by a learned potential and then loosely by DFT, which in a few left the potential's cell as it was.", "In our tests the cohesive energies of 22 transition metals missed by 0.4 eV per atom on average, and a compound carries its elements' errors in proportion.", "The states at the Fermi level are averaged over about 0.1 eV.", "A label such as Cu1 counts that element's sites, in the structure's order.", "The formation energy is relative to fcc Cu and hcp Zn.", "Our list of phases has no other structure of this formula, so none was compared."], "structure": {"cell": {"a": 5.409, "b": 8.452, "c": 9.37}, "sites": [["Cu", "2a", 0, 0, 0], ["Cu", "4c", 0.2454, 0, 0.2494], ["Zn", "2a", 0, 0, 0.4975], ["Zn", "2b", 0.5, 0, 0.0068], ["Zn", "2b", 0.5, 0, 0.4987], ["Zn", "4c", 0.249, 0, 0.756], ["Zn", "4d", 0, 0.2466, 0.3344], ["Zn", "4e", 0.5, 0.2428, 0.3316], ["Zn", "8f", 0.2459, 0.2443, 0.0854]], "relaxed_in": "r²SCAN", "before_relaxation": {"source": "a calculated one from the Alexandria database", "space_group": "Amm2", "cell": {"a": 5.587, "b": 8.516, "c": 9.488}, "sites": [["Cu", "2a", 0, 0, 0], ["Cu", "4c", 0.2436, 0, 0.2492], ["Zn", "2a", 0, 0, 0.4978], ["Zn", "2b", 0.5, 0, 0.0076], ["Zn", "2b", 0.5, 0, 0.4993], ["Zn", "4c", 0.2492, 0, 0.7565], ["Zn", "4d", 0, 0.2471, 0.3341], ["Zn", "4e", 0.5, 0.2423, 0.3307], ["Zn", "8f", 0.2452, 0.2447, 0.0847]]}}, "values": {"formation_energy_eV_per_atom": -0.06, "energy_above_hull_meV_per_atom": 9, "cohesive_energy_eV_per_atom": 1.99, "band_gap_eV": 0.0, "states_at_fermi_level_per_eV_per_atom": 0.19, "unenhanced_sommerfeld_coefficient_mJ_per_K2_per_mol_of_atoms": 0.45, "density_g_per_cm3": 8.07, "volume_Å3_per_atom": 13.39, "magnetic_order": "none", "dimensions_of_bonding": 3, "is_polar": true, "nearest_neighbours_Å": {"Cu–Zn": 2.57, "Zn–Zn": 2.58}, "neighbours": {"Cu1": "10 Zn at 2.58 to 2.71 Å and 2 Cu at 2.69 Å [anticuboctahedron]", "Cu2": "9 Zn at 2.57 to 2.71 Å and 3 Cu (1 at 2.66, 1 at 2.69 and 1 at 2.75 Å) [anticuboctahedron]", "Zn1, Zn3, Zn6 and Zn7": "10 Zn at 2.58 to 2.77 Å and 2 Cu at 2.57 to 2.71 Å [anticuboctahedron]", "Zn2": "8 Zn (4 at 2.59, 2 at 2.71 and 2 at 2.72 Å) and 4 Cu (2 at 2.66 and 2 at 2.71 Å) [anticuboctahedron]", "Zn4": "11 Zn at 2.63 to 2.77 Å and 1 Cu at 2.65 Å [anticuboctahedron]", "Zn5": "9 Zn at 2.58 to 2.70 Å and 3 Cu (2 at 2.60 and 1 at 2.64 Å) [anticuboctahedron]"}, "lowest_mixture_of_other_formulas": [{"formula": "CuZn7", "space_group": "P-6m2", "share_of_atoms": 0.691, "formation_energy_eV_per_atom": -0.048, "structure_is_from": "Alexandria"}, {"formula": "Cu17Zn35", "space_group": "P1", "share_of_atoms": 0.309, "formation_energy_eV_per_atom": -0.115, "structure_is_from": "the Materials Project"}], "energy_above_that_mixture_meV_per_atom": 9}, "notes_on_the_results": {"notes": ["The relaxed crystal is itself among the listed phases, one from Alexandria.", "No lower state came from starting with parallel spins."]}, "run_times": {"relaxation_and_ground_state": ["The learned potential PET-MAD, first guess at the structure, which DFT may not use (16 atoms): 19 s on 4 vCPUs (Intel Xeon).", "r²SCAN single point, 2 runs (16 atoms): 15 s (48 k-points, spin-polarised) and 29 s (180 k-points, light settings) on 4 vCPUs (AMD EPYC).", "r²SCAN single point, 3 runs (16 atoms): from 11 s (180 k-points, spin-polarised, light settings) to 18 s (448 k-points) on 16 vCPUs (AMD EPYC), summing to 44 s.", "r²SCAN relaxation, 2 runs (16 atoms, 5 steps): 17 s (180 k-points) and 34 s (448 k-points) on 16 vCPUs.", "r²SCAN single point with band energies (16 atoms, 200 k-points, bands at 197 k-points): 27 s on 16 vCPUs (AMD EPYC).", "Together these used 37 vCPU-minutes."]}}